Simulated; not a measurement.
{"series": "Core levels after a step on hydroxylated rutile SnO₂(110), with 4.7 terminal OH and 4.7 bridging OH per nm²: GaEt₃ loses one Et after another, the first as it arrives from the gas", "what_changes": "the number of ligands already lost", "about": "These values are gathered from the members' own records, and the series may have further members that aren't given here. A pair of members is compared in the methods that have both. The methods disagree on it if two put it in opposite orders, each by more than any stated margin, and it's otherwise too close to tell if one is within that margin. Signs are counted likewise. A percentage is null where the mean size is within the margin. Agreement between methods doesn't show that they're right.", "quantities": [{"quantity": "Ga 2p3/2 binding energy from the clean face's vacuum level, in eV", "methods_and_checks": ["Plane-wave PAW DFT in VASP 6.6.1, as the difference of total energies with and without a core hole, corrected on a surface for the hole's periodic images. Each functional takes the same structure, which r²SCAN+rVV10 in our DFT code relaxed, mostly from a learned potential's proposal. Each element's binding energies are tied to one measured line, so the functionals' agreement on their size shows little, and it's their changes between members that test them. The runs have a frozen core, and on our test molecules r²SCAN's 2p shifts of Al, Si, P and S were on average 6 to 7% larger than all-electron PySCF's, by up to 0.6 eV, and some metals' were off by as large a share or more. A small shift whose initial- and final-state parts nearly cancel can be off by a larger one. A member with unlike atoms of an element gives the sort that its note names. Unless the quantity names an element, that atom can be of another element from one member to the next, as the one that binds comes first. Outside metals each face has its own zero, its vacuum level, so a change of binding energy between faces includes that of their potentials, and spectra wouldn't show it as it stands. Members can differ in their site and coverage, and their own records have the known errors."], "members": [{"member": "0", "note": "2p3/2 of Ga in C4H10Ga, bonded to 2 C, and to 2 O of the surface; its own record has a doubt; its sort is unchecked against measurements", "r²SCAN": 1122.05, "HSE06": 1122.12, "PBEsol": 1121.86}, {"member": "1", "note": "2p3/2 of Ga in C2H5Ga, bonded to C, and to 4 O of the surface; its own record has a doubt; its sort is unchecked against measurements", "r²SCAN": 1123.02, "HSE06": 1123.15, "PBEsol": 1122.76}], "agreement": {"margin": 0.1, "all methods": {"on_each_member's_sign": {"agree": 2, "disagree": 0}, "on_each_pair's_order": {"agree": 1, "disagree": 0}}, "HSE06 against r²SCAN": {"on_each_member's_sign": {"agree": 2, "disagree": 0}, "on_each_pair's_order": {"agree": 1, "disagree": 0}, "mean_difference": 0.1, "mean_absolute_difference_as_percent_of_the_mean_size": 0.0, "mean_absolute_difference_in_changes_between_members_as_percent_of_their_mean_size": 6.2}, "PBEsol against r²SCAN": {"on_each_member's_sign": {"agree": 2, "disagree": 0}, "on_each_pair's_order": {"agree": 1, "disagree": 0}, "mean_difference": -0.225, "mean_absolute_difference_as_percent_of_the_mean_size": 0.0, "mean_absolute_difference_in_changes_between_members_as_percent_of_their_mean_size": 7.2}}}, {"quantity": "C 1s binding energy from the clean face's vacuum level, in eV", "methods_and_checks": ["Plane-wave PAW DFT in VASP 6.6.1, as the difference of total energies with and without a core hole, corrected on a surface for the hole's periodic images. Each functional takes the same structure, which r²SCAN+rVV10 in our DFT code relaxed, mostly from a learned potential's proposal. Each element's binding energies are tied to one measured line, so the functionals' agreement on their size shows little, and it's their changes between members that test them. The runs have a frozen core, and on our test molecules r²SCAN's 2p shifts of Al, Si, P and S were on average 6 to 7% larger than all-electron PySCF's, by up to 0.6 eV, and some metals' were off by as large a share or more. A small shift whose initial- and final-state parts nearly cancel can be off by a larger one. A member with unlike atoms of an element gives the sort that its note names. Unless the quantity names an element, that atom can be of another element from one member to the next, as the one that binds comes first. Outside metals each face has its own zero, its vacuum level, so a change of binding energy between faces includes that of their potentials, and spectra wouldn't show it as it stands. Members can differ in their site and coverage, and their own records have the known errors."], "members": [{"member": "0", "note": "1s of C in C4H10Ga, bonded to 2 H, C and Ga; its own record has a doubt; its sort is unchecked against measurements", "r²SCAN": 288.65, "HSE06": 288.69, "PBEsol": 288.71}, {"member": "1", "note": "1s of C in C2H5Ga, bonded to 2 H, C and Ga; its own record has a doubt; its sort is unchecked against measurements", "r²SCAN": 289.09, "HSE06": 289.13, "PBEsol": 289.2}], "agreement": {"margin": 0.1, "all methods": {"on_each_member's_sign": {"agree": 2, "disagree": 0}, "on_each_pair's_order": {"agree": 1, "disagree": 0}}, "HSE06 against r²SCAN": {"on_each_member's_sign": {"agree": 2, "disagree": 0}, "on_each_pair's_order": {"agree": 1, "disagree": 0}, "mean_difference": 0.04, "mean_absolute_difference_as_percent_of_the_mean_size": 0.0, "mean_absolute_difference_in_changes_between_members_as_percent_of_their_mean_size": 0.0}, "PBEsol against r²SCAN": {"on_each_member's_sign": {"agree": 2, "disagree": 0}, "on_each_pair's_order": {"agree": 1, "disagree": 0}, "mean_difference": 0.085, "mean_absolute_difference_as_percent_of_the_mean_size": 0.0, "mean_absolute_difference_in_changes_between_members_as_percent_of_their_mean_size": 11.4}}}, {"quantity": "shift from the substrate's own line, of a surface atom that the species has changed, in eV", "methods_and_checks": ["Plane-wave PAW DFT in VASP 6.6.1, as the difference of total energies with and without a core hole, corrected on a surface for the hole's periodic images. Each functional takes the same structure, which r²SCAN+rVV10 in our DFT code relaxed, mostly from a learned potential's proposal. Each element's binding energies are tied to one measured line, so the functionals' agreement on their size shows little, and it's their changes between members that test them. The runs have a frozen core, and on our test molecules r²SCAN's 2p shifts of Al, Si, P and S were on average 6 to 7% larger than all-electron PySCF's, by up to 0.6 eV, and some metals' were off by as large a share or more. A small shift whose initial- and final-state parts nearly cancel can be off by a larger one. A member with unlike atoms of an element gives the sort that its note names. Unless the quantity names an element, that atom can be of another element from one member to the next, as the one that binds comes first. Outside metals each face has its own zero, its vacuum level, so a change of binding energy between faces includes that of their potentials, and spectra wouldn't show it as it stands. Members can differ in their site and coverage, and their own records have the known errors."], "members": [{"member": "0", "note": "1s of surface O bonded to 2 Sn, and to Ga of the species; its own record has a doubt; its sort is unchecked against measurements", "r²SCAN": -0.01, "HSE06": -0.02, "PBEsol": 0.05}, {"member": "1", "note": "1s of surface O bonded to H and Sn, and to Ga of the species; its own record has a doubt; its sort is unchecked against measurements", "r²SCAN": 1.38, "HSE06": 1.35, "PBEsol": 1.33}], "agreement": {"margin": 0.1, "all methods": {"on_each_member's_sign": {"agree": 1, "disagree": 0, "too_close_to_tell": 1}, "on_each_pair's_order": {"agree": 1, "disagree": 0}}, "HSE06 against r²SCAN": {"on_each_member's_sign": {"agree": 1, "disagree": 0, "too_close_to_tell": 1}, "on_each_pair's_order": {"agree": 1, "disagree": 0}, "mean_difference": -0.02, "mean_absolute_difference_as_percent_of_the_mean_size": 2.9, "mean_absolute_difference_in_changes_between_members_as_percent_of_their_mean_size": 1.4}, "PBEsol against r²SCAN": {"on_each_member's_sign": {"agree": 1, "disagree": 0, "too_close_to_tell": 1}, "on_each_pair's_order": {"agree": 1, "disagree": 0}, "mean_difference": 0.005, "mean_absolute_difference_as_percent_of_the_mean_size": 7.9, "mean_absolute_difference_in_changes_between_members_as_percent_of_their_mean_size": 7.9}}}]}